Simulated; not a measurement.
{"formula": "Rb2TbDyS4", "space_group": "P2/m", "property": "band gap", "method": {"name": "HSE06, without phonons or spin–orbit coupling", "program": "our DFT code", "known_error": "In our tests on six semiconductors with 4f electrons in the core, HSE06's gap was narrower than the measured one, mostly an edge of absorption, by 0.35 eV on average and by up to 0.6."}, "notes": ["Real 4f levels can lie within the gap, and absorb light below it.", "Coordinates of k are in the reciprocal axes of the conventional cell.", "The remaining notes are on the crystal's structure and ground state.", "Tb and Dy are calculated as trivalent, with their 4f electrons held in the core, so those moments and levels are left out. Their PAW files are pslibrary's, regenerated with an added f projector that was set by agreement with VASP."], "values": {"band_gap_eV": 3.18, "gap_type": "direct", "valence_top_at": "Γ", "conduction_bottom_at": "Γ", "least_direct_gap_eV": 3.18}, "structure": {"cell": {"a": 7.01, "b": 4.048, "c": 7.962, "beta": 107.07}, "sites": [["Rb", "1a", 0, 0, 0], ["Rb", "1e", 0.5, 0.5, 0], ["Tb", "1f", 0, 0.5, 0.5], ["Dy", "1g", 0.5, 0, 0.5], ["S", "2m", 0.2326, 0, 0.6944], ["S", "2n", 0.2699, 0.5, 0.3061]], "relaxed_in": "r²SCAN+rVV10", "starting_structure": "a calculated one from the Alexandria database"}, "ground_state": {"method": "r²SCAN+rVV10", "program": "our DFT code", "energy_above_hull_meV_per_atom": 0, "band_gap_eV": 2.58, "magnetic_order_without_4f_moments": "none"}, "notes_on_the_results": {"notes": ["The conduction bands are as low at the zone-boundary point k = (0.5, 0.5, −0.5), to within 0.01 eV."]}, "run_times": {"this_property": ["Our DFT code, HSE06 single point with band energies (8 atoms, 50 k-points, bands at 6 k-points): 58 s on 16 vCPUs (Intel Xeon)."]}}